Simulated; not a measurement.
{"formula": "Zr2NiAs2", "space_group": "P6_3/mmc", "property": "surface energy and work function", "of": {"face": "(0 0 0 1)", "termination": "half a plane of As, with Zr at 1.49 Å beneath it as cut"}, "method": {"name": "r²SCAN on a slab", "program": "dft", "known_error": "In our r²SCAN tests, work functions were 0.2 eV too low on average and up to 0.7 (37 faces of 16 crystals), and five elements' mean surface energies within 21% of measurement; compounds' are untested."}, "notes": ["The surface stress is rough: in our test on one face of a metal, it went from 0.8 to 1.9 N/m with the mesh and the thickness.", "The cut leaves half of one plane on each side, and a face that ends in a whole plane can have very different values.", "The cut breaks 22.7 Zr–As (2.70 Å) and 22.7 Zr–Zr (3.73 Å) bonds per nm², for the two new faces together.", "The slab is bare and stoichiometric. A learned potential (PET-OMat) chose its cut and starting positions, from which r²SCAN relaxed it, with its middle held. A reconstruction may have been missed, and no other thickness was tried."], "structure": {"cell": {"a": 3.906, "c": 13.258}, "sites": [["Zr", "4f", "1/3", "2/3", 0.6122], ["Ni", "2b", 0, 0, 0.25], ["As", "2a", 0, 0, 0], ["As", "2c", "1/3", "2/3", 0.25]], "relaxed_in": "r²SCAN", "starting_structure": "a calculated one from the Materials Project", "slab": {"atoms": 20, "thickness_A": 13.3, "surface_cell": {"a": 3.91, "b": 6.77, "gamma": 90.0}}}, "values": {"surface_energy_J_per_m2": 1.89, "work_function_eV": 4.7, "tensile_surface_stress_averaged_over_directions_N_per_m": 0.6, "outer_atoms_move_out_from_slab_middle_A": {"As": -0.01}}, "ground_state": {"method": "r²SCAN", "program": "dft", "energy_above_hull_meV_per_atom": 0, "magnetic_order": "none"}, "notes_on_the_results": {"notes": ["Another cut of this face gives 2.11 J/m², as the mean of its two sides.", "Another cut of this face gives 2.03 J/m², as the mean of its two sides."]}, "run_times": {"this_property": ["The learned potential PET-OMat, first guess at the structure, which DFT may not use (10 atoms): 13 s on 4 vCPUs (AMD EPYC).", "The learned potential PET-OMat, screening and relaxations of candidate slabs, 3 runs (at most 112 atoms): from 31 s (1 face) to 3.2 min (14 faces) on 16 vCPUs, summing to 5.2 min.", "r²SCAN relaxation in a fixed cell, 5 runs (cell with vacuum): from 12 s (10 atoms, 100 k-points, 5 steps) to 3.2 min (50 atoms, 20 k-points, 8 steps) on 16 vCPUs (AMD EPYC), summing to 6.4 min.", "r²SCAN single point, 6 runs: from 27 s (20 atoms, 112 k-points, cell with vacuum) to 80 s (10 atoms, 1,176 k-points) on 16 vCPUs (AMD EPYC), summing to 5.2 min.", "r²SCAN single point, 3 runs (10 atoms): from 24 s (980 k-points) to 96 s (1,400 k-points) on 4 vCPUs (AMD EPYC), summing to 2.6 min.", "Together these used 4.7 vCPU-hours.", "These runs were for 5 cuts of its faces together."]}}